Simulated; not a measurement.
{"formula": "Cu2MgSnTe4", "space_group": "I-4", "property": "lattice thermal conductivity", "of": {"temperature_K": 600}, "method": {"name": "the phonons' Boltzmann equation with three-phonon, four-phonon and isotope scattering, and wave-like tunnelling between branches, on forces from r²SCAN+rVV10", "program": "The DFT code, phono3py 4.13 and FourPhonon 1.3, with our own scripts for the force constants", "known_error": "In our tests near 300 K, some in PBEsol, crystals that were too anharmonic for this method or had imaginary modes came out at 0.3 to 4 times the measured value."}, "notes": ["The crystal is taken as perfectly ordered, and any mixing of its elements on one kind of site, as in a solid solution, would usually lower the conductivity, and greatly if their masses differ widely.", "An element's sites are numbered in the order in which the structure lists them.", "Wavevectors q are in the reciprocal axes of the conventional cell.", "The values leave out spin–orbit coupling.", "The remaining notes are on the crystal's structure and ground state.", "The ground state's two gaps alone don't show whether spin–orbit coupling has inverted the bands.", "r²SCAN+rVV10 puts Cu's and Ag's filled d levels too high, so such a compound's gap is typically 0.6 to 1.1 eV too narrow, and can close.", "With spin–orbit coupling a gap in r²SCAN+rVV10 is usually too narrow, unless the bands are inverted, so it needn't be nearer the real one than the gap without."], "caution": "Some of these results are doubtful; see the notes after them.", "values": {"conductivity_W_per_m_K": null}, "structure": {"cell": {"a": 6.178, "c": 12.358}, "sites": [["Cu", "2a", 0, 0, 0], ["Cu", "2c", 0, 0.5, 0.25], ["Mg", "2b", 0, 0, 0.5], ["Sn", "2d", 0, 0.5, 0.75], ["Te", "8g", 0.2196, 0.2509, 0.1233]], "relaxed_in": "r²SCAN+rVV10", "starting_structure": "a calculated one from the Open Quantum Materials Database"}, "ground_state": {"method": "r²SCAN+rVV10", "program": "dft", "energy_above_hull_meV_per_atom": 30, "magnetic_order": "none"}, "notes_on_the_results": {"notes": ["The conductivity isn't settled, since in displacements as large as thermal motion's at 600 K the cubic forces are 31.8% of the harmonic ones, and we trust force constants of the lattice at rest only up to 30%. Its phonons' widths are on average 4.7% of their frequencies. The fitted force constants give no imaginary phonon.", "The solution itself came to 2.76 W/(m K), as a mean over directions. That and the figures below may be far off, and count as no values. In our tests, crystals that were too anharmonic mostly came out at 0.4 to 0.9 times their measured conductivities, but CuI at 4 times. The force constants were fitted to the forces in 178 randomly displaced supercells, without the long-range forces of Born charges, for which the crystal's gap in r²SCAN+rVV10 is too narrow.", "By direction, the solution came to 2.75 W/(m K) in the plane of a and b, and 2.78 along c.", "The heat capacity is 1.39 MJ/(m³ K). In displacements as large as classical thermal motion's, the cubic forces are 32% of the harmonic ones. The strongest bonds set that figure, which says little of a loosely held atom. Over all the modes, most of which carry little heat, the phonons' widths are on average 4.7% of their frequencies, and would be 1.4% without four-phonon scattering. Four-phonon collisions make 30% of the scattering of those that carry the heat.", "Half of the heat is carried by phonons below 27 cm⁻¹, and nine tenths below 62, in a spectrum that reaches 268 and whose widest gap runs from 185 to 244. Half is carried by free paths of over 62 nm, in modes that hold 0.74% of the heat capacity. Half is carried by phonons that are faster than 1.8 km/s, and half by those that live longer than 33 ps. These medians follow whichever modes still carry the heat, so more scattering can raise them.", "By frequency, 30% of the heat is carried below 20 cm⁻¹, and from there, in steps of 10 cm⁻¹, the shares are 26, 20, 7, 5, 4 and 3%, with 5% above 80. By branch, counted from the lowest at each wavevector, the first 6 carry 31, 30, 21, 2, 2 and 3%, and the other 18 together 11%.", "These are the 8 modes with the largest shares of the heat on this mesh of 1,210 wavevectors, each with its number of equivalent wavevectors, its frequency, speed and lifetime, and their joint share: branch 3 at q = (1/11, 0, 1/5), ×8, 27 cm⁻¹, 3.6 km/s, 48 ps, 4.3%; branch 1 at q = (1/11, 0, 0), ×4, 10 cm⁻¹, 2.1 km/s, 230 ps, 3.9%; branch 2 at q = (1/11, 0, 0), ×4, 11 cm⁻¹, 2.1 km/s, 190 ps, 3.2%; branch 2 at q = (1/11, 0, 1/5), ×8, 16 cm⁻¹, 2.1 km/s, 100 ps, 3.2%; branch 3 at q = (1/11, 0, 0), ×4, 17 cm⁻¹, 3.4 km/s, 60 ps, 2.7%; branch 1 at q = (1/11, 0, 1/5), ×8, 11 cm⁻¹, 1.5 km/s, 180 ps, 2.6%; branch 3 at q = (1/11, 1/11, 0), ×4, 26 cm⁻¹, 3.6 km/s, 59 ps, 2.6%; branch 3 at q = (1/11, 1/11, 1/5), ×8, 34 cm⁻¹, 3.7 km/s, 30 ps, 2.5%. The modes nearest Γ also stand for the longer waves that the mesh misses, so their shares, and those of the lowest frequencies, depend on the mesh. The four-phonon rates are sampled at random, so the lifetime and share of a mode that is scattered mostly that way can be far off.", "It would be 48% higher without four-phonon scattering, 1% higher with one isotope of each element, and the same by relaxation times, which treat every collision as resisting the flow. Tunnelling between modes gives 4% of it, or 0.11 W/(m K), which is left out of the shares of the heat above. Our own correction for the longest sound waves, which phono3py's mesh samples poorly, gives 13% of the conductivity. In grains of 100 nm, whose walls scatter every phonon, it is 1.62 W/(m K), or 59% as much. Of the heat in those grains, tunnelling aside, half is carried below 35 cm⁻¹ and nine tenths below 78, and the lowest three branches carry 70%. With the bulk crystal's tunnelling, the conductivity within such a grain is 1.66 W/(m K) along a, 1.66 along b and 1.54 along c. Tunnelling isn't calculated again for the mean values without four-phonon scattering, with one isotope of each element and in grains, but is held at 0.11 W/(m K).", "By the fitted force constants, the lowest optical mode at Γ is 50 cm⁻¹, moving the atoms mostly perpendicular to c, with 61% of its kinetic energy on Te and 25% on Cu (13% on Cu1 and 12% on Cu2); and the lowest mode of the waves that double the cell, at q = (1/2, 1/2, 0), is 35 cm⁻¹, with 62% of its kinetic energy on Te, 24% on Cu (13% on Cu2 and 11% on Cu1) and 13% on Sn. Under 40 cm⁻¹ the fit can be off by tens of cm⁻¹, and can hide a weak instability.", "At 600 K its phonons are strongly damped. Heat then also shifts their frequencies, which is left out, and can change the value by a third or more.", "A separate calculation of its harmonic spectrum, by frozen waves, found no imaginary mode at its own wavevectors."]}, "run_times": {"this_property": ["Drawing of randomly displaced supercells: 2 s on 4 vCPUs (AMD EPYC).", "r²SCAN+rVV10 single point, 182 runs: from 19 s (32 atoms, 16 k-points) to 1.8 min (40 atoms, 60 k-points) on 16 vCPUs, summing to 1.7 h.", "phono3py and FourPhonon, phonon Boltzmann transport with three-phonon scattering and randomly sampled four-phonon processes, after a fit of force constants to given forces (8 atoms, 1,210 three-phonon q-points): 4.1 min on 16 vCPUs (AMD EPYC).", "Together these used 29 vCPU-hours."]}}